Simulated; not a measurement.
{"formula": "PrNi2Sb2", "space_group": "I4/mmm", "property": "Bader charges", "method": {"name": "r²SCAN, with Bader's analysis of the density", "program": "our DFT code", "known_error": "In our tests on ten compounds of lanthanides with 4f in the core, our DFT code's charge on the lanthanide was 0.03 to 0.08 e higher than VASP's, and no other element's differed by more."}, "notes": ["A Bader charge is not an oxidation state: in a salt it's usually smaller, and in an alloy it also counts how the atoms share the space.", "Our own script averages the atoms' charges, and gives any maximum of the density on a bond between two like atoms of a non-metal or metalloid to those atoms.", "Electrons between the atoms, as in an electride, count as an atom's unless the density has a maximum there.", "The values leave out spin–orbit coupling.", "The remaining notes are on the crystal's structure and ground state.", "A real form can lie above another if it is made at high pressure or temperature. DFT can also misrank two forms, as r²SCAN puts rutile above anatase, and hcp Co above bcc.", "Pr is calculated as trivalent, with its 4f electrons held in the core, so their moment and levels are left out. Its PAW file is pslibrary's, regenerated with an added f projector that was set by agreement with VASP.", "The ground state's values with spin–orbit coupling are our DFT code's without it, plus the changes that VASP finds in r²SCAN, since our DFT code can't add it with our PAW files that hold 4f electrons in the core."], "caution": "The crystal's structure or ground state is in some doubt; see the notes after the results.", "structure": {"cell": {"a": 4.362, "c": 10.641}, "sites": [["Pr", "2a", 0, 0, 0], ["Ni", "4d", 0, 0.5, 0.25], ["Sb", "4e", 0, 0, 0.3627]], "relaxed_in": "r²SCAN", "starting_structure": "a calculated one from the Materials Project"}, "values": {"mean_charges_e": {"Pr": 1.53, "Ni": -0.31, "Sb": -0.45}, "mean_basin_volumes_Å3": {"Pr": 21.8, "Ni": 14.8, "Sb": 24.9}}, "ground_state": {"method": "r²SCAN", "program": "our DFT code", "energy_above_hull_meV_per_atom": 40, "magnetic_order_without_4f_moments": "none"}, "notes_on_the_results": {"notes": ["The remaining notes are on the crystal's structure and ground state.", "The crystal lies 40 meV per atom above another structure of this formula, one from the Materials Project in space group P4/nmm."]}, "run_times": {"this_property": ["Our DFT code, r²SCAN single point with Bader charges (5 atoms, 864 k-points): 17 s on 4 vCPUs (AMD EPYC)."]}}